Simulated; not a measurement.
{"formula": "Ba3SrS4", "space_group": "Cmmm", "property": "large polarons", "method": {"name": "r²SCAN+rVV10, by Fröhlich's model and Feynman's solution of it, from the band masses, the Born charges and the vibrations at Γ, with the response to a field in r²SCAN", "program": "dft", "known_error": "In our tests on six simple semiconductors and halides, the electrons' coupling lay within 20% of the value that follows from measurements in five (listed by Devreese, arXiv:cond-mat/0004497) and was half of it in CuCl (whose measured phonon we took from memory), and holes, edges of d or f bands and compounds of Pb, Bi or Po weren't tested."}, "notes": ["Masses are in electron masses, at the polar phonons' energy from each band edge, and α is the Fröhlich coupling. The model leaves out short-range forces, which can trap a carrier whatever its α.", "Here k is in the reciprocal vectors of the cell that is given.", "The remaining notes are on the crystal's structure and ground state.", "The gap in r²SCAN+rVV10 is typically 20 to 30% too narrow, by our tests."], "structure": {"cell": {"a": 8.916, "b": 12.602, "c": 4.456}, "sites": [["Ba", "2a", 0, 0, 0], ["Ba", "4f", 0.25, 0.25, 0.5], ["Sr", "2b", 0.5, 0, 0], ["S", "4h", 0.2591, 0, 0.5], ["S", "4i", 0, 0.255, 0]], "relaxed_in": "r²SCAN+rVV10", "starting_structure": "a calculated one from the Alexandria database"}, "values": {"electron_frohlich_coupling": null, "electron_polaron_binding_meV": null, "electron_polaron_mass_m_e": null, "hole_frohlich_coupling": 2.92, "hole_polaron_binding_meV": 99, "hole_polaron_mass_m_e": 1.9, "mean_longitudinal_polar_phonon_meV": 32}, "ground_state": {"method": "r²SCAN+rVV10", "program": "dft", "energy_above_hull_meV_per_atom": 15, "magnetic_order": "none"}, "notes_on_the_results": {"notes": ["ε∞ is 4.40 and ε₀ is 12.3, and 1/ε∞ − 1/ε₀, as a mean over directions, is 0.146. The longitudinal polar modes that screen most lie at about 33 meV.", "Electrons, at the zone-boundary point k = (0, 1, 0.5): the conductivity mass is 0.45, and α uses ⟨√m⟩² = 0.47, over 2 bands. Summed over the polar modes, α is 2.05, and with a mean phonon of 32 meV the length √(ħ/2mω) is 15.8 Å. The polaron is bound by 68.5 meV, and its mass is 0.68. The bands' mixing, which is left out, would make the polaron heavier. None of these numbers for the electrons counts as a value, since in r²SCAN+rVV10 another valley at Γ, or a flat stretch of the band, lies within 0.05 eV of their edge, and the model leaves that out.", "Holes, at Γ: the conductivity mass is 0.96, and α uses ⟨√m⟩² = 0.95, over 3 bands. Summed over the polar modes, α is 2.92, and with a mean phonon of 32 meV the length √(ħ/2mω) is 11.1 Å. The polaron is bound by 98.9 meV, and its mass is 1.9. The bands' mixing, which is left out, would make the polaron heavier. By direction and band, the masses run from about 0.25 to 3.1 or more, so one mass stands for them only roughly. Another valley at the zone-boundary point k = (0, 1, 0.5), 0.07 eV further from the gap, is left out."]}, "run_times": {"this_property": ["r²SCAN+rVV10 finite-difference Γ-point phonons with their ground state (8 atoms, 54 k-points): 29 s on 16 vCPUs (Intel Xeon).", "r²SCAN DFPT permittivity and Born charges with their ground state (8 atoms, 54 k-points, further k-points of its own for the field's response): 13 s on 16 vCPUs (AMD EPYC).", "r²SCAN+rVV10 single point with band energies, 7 runs (8 atoms, 45 k-points): from 8 s (bands at 1 k-point) to 19 s (bands at 56 k-points) on 4 vCPUs (Intel Xeon), summing to 85 s.", "Together these used 17 vCPU-minutes."]}}